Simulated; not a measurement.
{"title": "Selective deposition: binding and first reactions of H₂ [hydrogen] on a disordered RuO₂ layer on Ru(0001), with 3.8 OH per nm² (a model of ruthenium's native oxide)", "notation": "A star marks what is bound to the surface.", "series": [{"series": "Selective deposition: H₂ [hydrogen] on each surface", "what_changes": "the surface"}, {"series": "Selective deposition: each co-reactant on a disordered RuO₂ layer on Ru(0001), with 3.8 OH per nm² (a model of ruthenium's native oxide)", "what_changes": "the co-reactant"}], "method": {"slab": "The slab has 3 atomic layers of the metal, of which the lowest is held at the bulk's places, under 16 formula units of RuO₂ that a learned potential cooled from 1400 K. r²SCAN+rVV10 chose the places of three split water molecules, and then relaxed shaken forms and the potential's annealed ones, until 60 further shakes gained under 0.02 eV. For this record DFT relaxed all but the 25 held atoms of the slab's 132 (Ru₉₁H₆O₃₅), in a periodic cell of 13.49 by 13.49 Å at 120° (1.57 nm²) that is 25 Å high.", "dft": "Plane-wave PAW DFT, with a cutoff of 540 eV (around which the plane waves fade out), the single k-point (0.25, 0.25), Gaussian smearing of 0.2 eV and a dipole correction. Each gas is one molecule in a box, at the same cutoff. Structures were converged on r²SCAN+rVV10's own forces, to 0.03 eV/Å unless a doubt says otherwise, by our optimiser, in which a learned potential only chooses the next point. Each energy is then a single point with a search for lower electronic states, magnetic ones included. The values in optB88-vdW, rev-vdW-DF2 and RPBE are such single points on r²SCAN+rVV10's structures, and not those methods' own minima or saddles. RPBE has no dispersion term, so can put a state that dispersion binds, as it does a large adsorbed molecule, far too high.", "search_for_poses": "Poses of the whole molecule were proposed by the learned potential PET-MAD-S 1.6.0 and another learned potential, from 208 starts and by brief heating. DFT relaxed 6 of the lowest. The bound state is the lowest that stayed whole, of those and of the reactions' own starts, and a lower one may exist.", "search_for_reactions": "The sorts of reaction were chosen by rule, from the molecule's groups and the face's sites. Each was searched with the potential PET-MAD (PET-MAD-S 1.6, learned from r²SCAN without spin), with D3(BJ) added, from many docked starts at a few sites of each kind and from the lowest poses, by climbing from half-made bonds and by driving them. DFT followed the likeliest paths of the likeliest sorts, going by their tops and by how firmly their products are held. A product is its own path's, and a lower one may lie at another site. A saddle has a negative curvature in DFT, and was followed down on both sides. No barrier was searched for between the gas, the bound state and a path's own start. A lower path, or another reaction altogether, may exist.", "warnings": "The optimiser's points go through the program's interface for dynamics, which can warn of a trajectory's energy whenever the search jumps to an unrelated structure. A real change of electronic state at a given structure shows against its single point, and is then listed as a doubt.", "states": "All of these are r²SCAN+rVV10's, unless a key names another method. An atom's number is its place in the cell, and a bonded neighbour is any atom within about 1.3 times the sum of the covalent radii, which at a saddle can be a mere contact. Energies count from the surface before the step, with any arriving gas far away. An imaginary wavenumber is from DFT's curvature along a direction that the optimiser's model gave, so its size is a lower limit. Atoms' moments are Hirshfeld's. Where a molecule has no bound empty level, its LUMO is a state of its box. A d band's centre is taken from 10 eV below the Fermi level to 5 eV above. The dipole is the whole cell's, and is positive where its positive end is on top. Lists of vibrations hold the other atoms still, and so can give a smaller imaginary one. Positions are those of the molecule and the atoms that hold it, with the vacuum along +z."}, "known_errors": ["This method's transition states missed our check against measurements: r²SCAN+rVV10 put 18 of 19, mostly of small molecules on silicon and metals, lower against the gas than experiments do, and was off by 0.38 eV on average (76% of their mean size, or 3.7 decades in a rate at 250 °C), and rev-vdW-DF2 by 0.30 eV (59%). A second check judged r²SCAN+rVV10's mean errors by pass marks that we fixed beforehand. Its measurements are mostly of small molecules, and its desorptions mostly of weakly bound ones, near 200 K. The 55 free-energy barriers to desorption from metals were 22% off, mostly too high, which passes, but is no better than guessing one value for all (rev-vdW-DF2 was 30% off, mostly too low, and misses). Without Au and Ag r²SCAN+rVV10's error is 32%, which would miss. The 31 on bare oxides and graphite were 18% off, which passes (rev-vdW-DF2 was 29% off, and misses). The 20 prefactors of desorption were 1.5 decades off, mostly too high, which only just passes, but is no better than guessing one value for all. The 16 free-energy barriers to a first reaction on metals were 26% off, mostly too low, which misses (rev-vdW-DF2 was 26% off, mostly too low, and misses). The 14 free-energy barriers to a layer's decomposition on metals were 51% off, mostly too high, which misses, and is no better than guessing one value for all (rev-vdW-DF2 was 50% off, and misses). The worst was four times too high, in a perfect layer that left its fragments no free site, and 3 more layers gave no value. The 10 chances that a precursor reacts at a collision were 4.2 decades off, too high in 8, which misses, and is no better than guessing one value for all (rev-vdW-DF2 was 4.0 decades off, too high in 8, and misses). About half of those references are our estimates from the dose that saturates a face, whereas the calculation is for its best site. The 12 chances that H₂ or CH₄ reacts at a collision with a metal were 1.6 decades off, too high in 12, which passes (rev-vdW-DF2 was 1.0 decades off, too high in 10, and passes). The 43 full layers' densities were 27% off, which misses. On metals the outcome was right for 42 of 43 molecules that react on heating, and 18 of 27 that leave whole, which misses. Another 5 of its slowest cases hadn't ended. No rate was checked for a precursor of Mo, Ru or Hf, on a native oxide, or for any precursor on a layer.", "In r²SCAN+rVV10, 39 bound states moved by 0.02 eV on average (1% of the binding), and by 0.2 eV at most. The tops of 34 fastest reactions moved by 0.11 eV (11% of the barrier): four were lower by 0.1 to 0.5 eV, and three were higher, the worst by 0.8 and 1.2 eV. Once a slower reaction's top fell by 0.5 eV, which made it the fastest. Both searches share their potentials and their rules for sites, so they can miss the same path.", "Outside the rates, energies are electronic ones, extrapolated to no smearing, with no zero-point, thermal or entropy terms and no spin–orbit coupling. They hold for this slab and coverage, and the slab's size wasn't varied for this case.", "The face is one ideal slab, without steps, defects or impurities other than any that its description names, and it carries one such molecule in each cell.", "These are calculated steps on ideal slabs, and no forecast of whether or where a film grows, even where the methods agree. A rule that we built on such steps called 22 of 50 published cases of selective deposition rightly (44%), where always saying “no selectivity” gets 25."], "binding": {"value": {"quantity": "adsorption energy, which is negative where it binds. With its sign turned it's the barrier to desorption, if none lies in the way of adsorption", "eV": {"r²SCAN+rVV10": -0.27, "optB88-vdW": -0.15, "rev-vdW-DF2": -0.15, "RPBE": 0.19}, "agreement": "The slab's 3 methods with dispersion agree on the sign, and span 0.12 eV, or 44% of r²SCAN+rVV10's value. RPBE, without dispersion, has the opposite sign to r²SCAN+rVV10."}, "relaxed_poses_above_the_lowest_in_r²SCAN+rVV10_eV": "0.00 (it reacted), 0.39, 0.39, 0.45, 0.45, 0.45. These are the relaxations' own energies, before any search for a lower magnetic state.", "held_by": "no bond or hydrogen bond, going by distances", "shortest_distances_Å": {"its H to the face's Ru": 1.98}, "its_most_stretched_bond": "H–H, by 6%", "states": {"the surface alone": {"bonded_neighbours_Å": {"Ru76": "O122 1.88, O101 1.96, O104 2.01, O95 2.10, Ru65 2.64"}, "bader_charges_e": {"Ru76": 1.17}, "moments_muB": {"cell": -3.83, "Ru76": -0.68}, "work_function_eV": 5.54, "d_band_centres_from_the_fermi_level_eV": {"Ru76": -1.56}, "cell's_moment_by_method_muB": {"r²SCAN+rVV10": 3.8, "rev-vdW-DF2": 0.0, "optB88-vdW": 0.0, "RPBE": 0.4}, "dipole_e_Å": -0.24}, "the free molecule": {"bonded_neighbours_Å": {"H133": "H134 0.74", "H134": "H133 0.74"}, "bader_charges_e": {"H133": 0.0, "H134": 0.0}, "homo_lumo_gap_eV": {"r²SCAN+rVV10": 10.91}}, "the bound molecule": {"bonded_neighbours_Å": {"Ru76": "O122 1.90, O101 1.96, O104 2.05, O95 2.14, H134 1.98, Ru65 2.69", "H133": "H134 0.79", "H134": "H133 0.79, Ru76 1.98"}, "bader_charges_e": {"Ru76": 1.19, "H133": 0.12, "H134": -0.05, "sum over the atoms from the gas": 0.08}, "moments_muB": {"cell": -3.0, "Ru76": -0.59, "H133": 0.0, "H134": 0.0}, "work_function_eV": 5.48, "dipole_e_Å": -0.19}}, "vibrations": {"method": "r²SCAN+rVV10, harmonic, with imaginary wavenumbers written as negative", "moving_atoms": "H2O", "zero_point_energy_less_the_reactants_eV": 0.13, "wavenumbers_per_cm": [3707, 1014, 595, 542, 514, 413, 379, 355, 335]}, "positions_Å": "Ru65 1.25 10.02 10.17; Ru76 1.74 9.42 12.75; O95 2.62 10.79 11.37; O101 1.31 7.84 13.84; O104 2.98 7.95 12.05; O122 0.71 10.59 13.83; H133 3.62 9.84 13.55; H134 3.09 9.87 14.13"}, "notes_on_the_binding": ["In optB88-vdW the atoms' moments differ much from r²SCAN+rVV10's in the surface alone and the bound molecule.", "In rev-vdW-DF2 the atoms' moments differ much from r²SCAN+rVV10's in the surface alone and the bound molecule.", "In RPBE the atoms' moments differ much from r²SCAN+rVV10's in the surface alone and the bound molecule."], "reactions": [{"sort": "condensation of its H–H with the face's O–H group", "equation": "OH* + H₂ → H* + H₂O", "reacting_bonds": {"where_the_path's_search_began": "at a Ru atom bonded to four O and one Ru, beside an OH bonded to one Ru, with the molecule's hydrogen going straight to the OH", "bonds_to_form": ["H134–O124", "Ru79–H133"], "bonds_to_break": ["H133–H134"], "bonds_free_to_break_or_stay": ["Ru100–O124"]}, "outcome": "One saddle was found on the path.", "values": [{"quantity": "barrier, from the bound molecule to the highest saddle", "eV": {"r²SCAN+rVV10": 0.54, "optB88-vdW": 0.61, "rev-vdW-DF2": 0.55, "RPBE": 0.58}, "agreement": "The slab's 3 methods with dispersion span 0.07 eV, or 13% of r²SCAN+rVV10's value."}, {"quantity": "energy of the highest saddle, from the reactants apart", "eV": {"r²SCAN+rVV10": 0.27, "optB88-vdW": 0.46, "rev-vdW-DF2": 0.4, "RPBE": 0.77}, "agreement": "The slab's 3 methods with dispersion agree on the sign, and span 0.19 eV, or 70% of r²SCAN+rVV10's value. RPBE, without dispersion, has the same sign as r²SCAN+rVV10."}, {"quantity": "reaction energy with all the products on the surface, from the reactants apart", "eV": {"r²SCAN+rVV10": -0.89, "optB88-vdW": -0.66, "rev-vdW-DF2": -0.7, "RPBE": -0.38}, "agreement": "The slab's 3 methods with dispersion agree on the sign, and span 0.23 eV, or 26% of r²SCAN+rVV10's value. RPBE, without dispersion, has the same sign as r²SCAN+rVV10."}, {"quantity": "reaction energy with the by-product in the gas, from the reactants apart", "eV": {"r²SCAN+rVV10": 0.39, "rev-vdW-DF2": 0.43, "RPBE": 0.23}}, {"quantity": "desorption energy of the by-product, which includes the surface's relaxation afterwards, with no barrier searched for", "eV": {"r²SCAN+rVV10": 1.27, "optB88-vdW": 1.16, "rev-vdW-DF2": 1.13, "RPBE": 0.61}, "agreement": "The slab's 3 methods with dispersion agree on the sign, and span 0.14 eV, or 11% of r²SCAN+rVV10's value. RPBE, without dispersion, has the same sign as r²SCAN+rVV10."}], "notes": ["In optB88-vdW the atoms' moments differ much from r²SCAN+rVV10's in the surface before the step, the path's start, the saddle, the path's end and the surface after the step.", "In rev-vdW-DF2 the atoms' moments differ much from r²SCAN+rVV10's in the surface before the step, the path's start, the saddle, the path's end and the surface after the step.", "In RPBE the atoms' moments differ much from r²SCAN+rVV10's in the surface before the step, the path's start, the saddle, the path's end and the surface after the step."], "states": [{"state": "the path's start", "is": "a minimum", "energy_eV": -0.13, "lengths_Å": {"H134–O124": 3.76, "Ru79–H133": 3.36, "H133–H134": 0.75, "Ru100–O124": 1.9}, "bonded_neighbours_Å": {"Ru79": "O107 1.80, O105 1.90, O120 2.00, O86 2.02, Ru62 2.58, Ru57 2.67, Ru63 3.09", "Ru100": "O124 1.90, O116 1.91, O87 2.01, O114 2.01, O123 2.04, O86 2.08", "O124": "H125 0.97, Ru100 1.90", "H133": "H134 0.75", "H134": "H133 0.75"}, "bader_charges_e": {"Ru79": 1.35, "Ru100": 1.79, "O124": -0.98, "H133": 0.01, "H134": -0.01, "sum over the atoms from the gas": 0.01}, "moments_muB": {"cell": -3.87, "Ru79": 0.31, "Ru100": -0.62, "O124": -0.15, "H133": 0.0, "H134": 0.0}, "work_function_eV": 5.52, "dipole_e_Å": -0.22}, {"state": "the saddle", "is": "a saddle", "energy_eV": 0.27, "lengths_Å": {"H134–O124": 1.56, "Ru79–H133": 1.87, "H133–H134": 0.86, "Ru100–O124": 1.99}, "angles_deg": {"H133–H134–O124": 176, "Ru100–O124–H134": 105, "H134–H133–Ru79": 95}, "imaginary_wavenumber_per_cm": 588, "bonded_neighbours_Å": {"Ru79": "O107 1.86, O105 1.92, O120 2.02, O86 2.02, H133 1.87, Ru57 2.63, Ru62 2.70, Ru63 3.12", "Ru100": "O116 1.91, O114 1.98, O124 1.99, O87 2.01, O123 2.04, O86 2.06", "O124": "H125 0.97, Ru100 1.99", "H133": "H134 0.86, Ru79 1.87", "H134": "H133 0.86"}, "bader_charges_e": {"Ru79": 1.32, "Ru100": 1.75, "O124": -1.05, "H133": -0.18, "H134": 0.29}, "moments_muB": {"cell": -4.91, "Ru79": 0.23, "Ru100": -0.51, "O124": -0.04, "H133": 0.0, "H134": 0.0}, "work_function_eV": 5.48, "dipole_e_Å": -0.18}, {"state": "the path's end", "is": "a minimum", "energy_eV": -0.89, "lengths_Å": {"Ru79–H133": 1.59, "H133–H134": 2.54, "Ru100–O124": 2.11}, "bonded_neighbours_Å": {"Ru79": "H133 1.59, O107 1.87, O105 1.91, O120 1.97, O86 2.03, Ru57 2.67, Ru62 2.84", "Ru100": "O116 1.93, O114 1.95, O87 2.00, O123 2.04, O86 2.09, O124 2.11", "O124": "H125 0.98, H134 1.00, Ru100 2.11", "H133": "Ru79 1.59", "H134": "O124 1.00"}, "bader_charges_e": {"Ru79": 1.33, "Ru100": 1.66, "O124": -1.16, "H133": -0.04, "H134": 0.65}, "moments_muB": {"cell": -3.9, "Ru79": 0.43, "Ru100": -0.24, "O124": 0.0, "H133": -0.01, "H134": 0.0}, "work_function_eV": 5.29, "dipole_e_Å": -0.02}, {"state": "the surface after the step", "is": "a minimum", "lengths_Å": {"Ru79–H133": 1.59}, "bonded_neighbours_Å": {"Ru79": "H133 1.59, O105 1.92, O107 1.94, O120 1.95, O86 2.05, Ru57 2.76, Ru62 2.83", "Ru100": "O116 1.91, O114 1.97, O87 1.98, O86 2.05, O123 2.06, O107 2.16", "H133": "Ru79 1.59"}, "bader_charges_e": {"Ru79": 1.28, "Ru100": 1.68, "H133": -0.06}, "moments_muB": {"cell": -3.9, "Ru79": 0.36, "Ru100": -0.46, "H133": 0.0}, "work_function_eV": 5.43, "cell's_moment_by_method_muB": {"r²SCAN+rVV10": 3.9, "rev-vdW-DF2": 0.7, "optB88-vdW": 0.8, "RPBE": 0.9}, "dipole_e_Å": -0.14, "other_bonds_since_the_reactants": "Ru100–O107 formed"}, {"state": "the leaving gas", "is": "a molecule of H₂O", "lengths_Å": {"H134–O124": 0.96}, "bonded_neighbours_Å": {"O124": "H125 0.96, H134 0.96", "H134": "O124 0.96"}, "bader_charges_e": {"O124": -1.14, "H134": 0.57}, "homo_lumo_gap_eV": {"r²SCAN+rVV10": 7.22}}], "vibrations_at_its_top": {"method": "r²SCAN+rVV10, harmonic, with imaginary wavenumbers written as negative", "moving_atoms": "H3O2", "zero_point_energy_less_the_reactants_eV": 0.14, "wavenumbers_per_cm": [3695, 2577, 1312, 1121, 912, 880, 729, 661, 536, 514, 476, 313, 251, 205, -576]}, "positions_Å": {"the saddle": "Ru79 4.02 3.30 12.41; O86 4.07 5.32 12.37; O87 6.83 4.91 12.18; Ru100 5.70 5.99 13.44; O114 5.65 7.42 12.07; O116 7.07 6.90 14.41; O123 4.21 6.98 14.42; O124 5.40 4.71 14.92; H125 6.11 4.06 14.99; H133 3.55 3.32 14.22; H134 4.18 3.84 14.46", "the surface after the step": "Ru57 2.62 3.18 10.17; Ru62 5.46 3.07 10.08; Ru79 4.06 3.24 12.53; O86 4.04 5.27 12.31; O87 6.97 4.84 12.07; Ru100 5.75 5.81 13.30; O105 2.19 3.43 12.11; O107 5.57 3.69 13.66; O114 5.63 7.41 12.16; O116 7.01 6.64 14.45; O120 3.98 1.34 12.06; O123 4.28 6.76 14.39; H133 3.49 2.81 13.94"}}, {"sort": "scission of its H–H bond", "equation": "H₂ → H* + H*", "reacting_bonds": {"where_the_path's_search_began": "with the molecule's H brought to an O atom bonded to three Ru, and its H to a Ru atom bonded to four O", "bonds_to_form": ["H134–O78"], "bonds_to_break": ["H133–H134"], "pairs_that_the_search_drew_together": ["H133–Ru76"]}, "outcome": "One saddle was found on the path.", "values": [{"quantity": "barrier, from the bound molecule to the highest saddle", "eV": {"r²SCAN+rVV10": 0.07, "optB88-vdW": 0.07, "rev-vdW-DF2": 0.05, "RPBE": 0.09}, "agreement": "The slab's 3 methods with dispersion span 0.02 eV, about a value near zero."}, {"quantity": "energy of the highest saddle, from the reactants apart", "eV": {"r²SCAN+rVV10": -0.2, "optB88-vdW": -0.09, "RPBE": 0.28}}, {"quantity": "reaction energy with all the products on the surface, from the reactants apart", "eV": {"r²SCAN+rVV10": -0.72, "optB88-vdW": -0.48, "rev-vdW-DF2": -0.51, "RPBE": -0.13}, "agreement": "The slab's 3 methods with dispersion agree on the sign, and span 0.24 eV, or 33% of r²SCAN+rVV10's value. RPBE, without dispersion, has the same sign as r²SCAN+rVV10."}], "notes": ["In the potential, 1 of the 26 paths that were found reached the product with no saddle.", "In optB88-vdW the atoms' moments differ much from r²SCAN+rVV10's in the surface before the step, the path's start, the saddle and the path's end.", "In rev-vdW-DF2 the atoms' moments differ much from r²SCAN+rVV10's in the surface before the step, the path's start, the saddle and the path's end.", "In RPBE the atoms' moments differ much from r²SCAN+rVV10's in the surface before the step, the path's start, the saddle and the path's end."], "states": [{"state": "the saddle", "is": "a saddle", "energy_eV": -0.2, "lengths_Å": {"H134–O78": 1.46, "H133–H134": 0.89, "H133–Ru76": 1.82}, "angles_deg": {"H133–H134–O78": 174}, "imaginary_wavenumber_per_cm": 667, "bonded_neighbours_Å": {"Ru76": "H133 1.82, O122 1.90, O101 1.96, O104 2.05, O95 2.14, Ru65 2.69", "O78": "Ru94 2.04, Ru109 2.07, Ru70 2.16", "H133": "H134 0.89, Ru76 1.82", "H134": "H133 0.89"}, "bader_charges_e": {"Ru76": 1.2, "O78": -0.94, "H133": -0.2, "H134": 0.33, "sum over the atoms from the gas": 0.12}, "moments_muB": {"cell": -3.87, "O78": 0.0, "H133": 0.0, "H134": 0.0}, "work_function_eV": 5.53, "dipole_e_Å": -0.22}, {"state": "the path's end", "is": "a minimum", "energy_eV": -0.72, "lengths_Å": {"H134–O78": 0.98, "H133–H134": 1.69, "H133–Ru76": 1.62}, "bonded_neighbours_Å": {"Ru76": "H133 1.62, O122 1.91, O101 1.96, O104 2.02, O95 2.14, Ru65 2.69", "O78": "H134 0.98, Ru94 2.09, Ru109 2.11, Ru70 2.25", "H133": "Ru76 1.62", "H134": "O78 0.98"}, "bader_charges_e": {"Ru76": 1.2, "O78": -1.1, "H133": -0.16, "H134": 0.6, "sum over the atoms from the gas": 0.44}, "moments_muB": {"cell": -3.84, "Ru76": -0.55, "O78": 0.0, "H133": 0.0, "H134": 0.0}, "work_function_eV": 5.52, "dipole_e_Å": -0.22}]}], "rates": {"about": "Rates are by transition-state theory, from each named method's energies on r²SCAN+rVV10's structures, with a value for each temperature. The spread is the range of the methods' logarithms. rev-vdW-DF2 and optB88-vdW are close kin, so their agreement shows little. Gases are ideal, with their translation, rigid rotation, symmetry number and spin. Calculated vibrations are r²SCAN+rVV10's harmonic ones, of the whole molecule and of the surface's light atoms that it engages. A small imaginary one counts as real, and any under 50 cm⁻¹ is raised to that. Estimated vibrations come from a rule of ours, which turns a gas's rigid motions into soft vibrations and is fitted to calculated ones, so their prefactors are only typical ones. On 919 calculated states, most of them outside that fit, it misses the free energy's thermal part by 12% on average (about 13-fold in a rate at 280 °C), and by far more with bulky ligands, so it's shifted to match a like calculated state where there is one. Every site is taken to cover 0.2 nm², to match the calculated one, to ignore its neighbours and to trap each molecule that strikes it while it's empty. Desorption follows from that by detailed balance. “At once” marks a constant over kT/h, about 10¹³ s⁻¹, where this theory fails and no spread is given. A reaction's rate is how fast an unreacted site is converted for good, if that were its only reaction. A product can fall back until its by-product leaves, or until a further step uses it up, which is assumed to take a second. Only the time that a site spends unreacted is counted, so a rate can exceed that step's. The rate includes the wait for a molecule, so it can't exceed the collisions, and methods that all reach that limit may still differ on the barrier. Tunnelling, other conformers and a weakly bound molecule's free gliding are left out, so the spread isn't the whole error. These are single steps on an ideal face, and not rates of growth.", "celsius": [150, 250, 350, 450], "gas_pressure_Pa": 10, "log10_collisions_with_a_site_per_second": [5.3, 5.2, 5.2, 5.1], "the_whole_molecule": {"vibrations": "calculated", "entropy_of_adsorption_J_per_mol_K_at_250_C_and_1_bar": -116, "desorption": {"log10_rate_constant_per_second": {"r²SCAN+rVV10": ["at once", "at once", "at once", "at once"], "rev-vdW-DF2": ["at once", "at once", "at once", "at once"], "optB88-vdW": ["at once", "at once", "at once", "at once"]}}, "log10_share_of_sites_taken_if_it_did_not_react": {"r²SCAN+rVV10": [-7.7, -8.2, -8.5, -8.7], "rev-vdW-DF2": [-9.1, -9.3, -9.4, -9.5], "optB88-vdW": [-9.1, -9.3, -9.4, -9.5], "spread": [1.4, 1.1, 0.9, 0.8]}}, "reactions": [{"equation": "OH* + H₂ → H* + H₂O", "vibrations": "calculated", "over_its_transition_state_from_the_bound_molecule": {"log10_prefactor_per_second_at_250_C": 12.2, "arrhenius_activation_energy_eV_at_250_C": {"r²SCAN+rVV10": 0.52, "rev-vdW-DF2": 0.54, "optB88-vdW": 0.6}, "log10_rate_constant_per_second": {"r²SCAN+rVV10": [6.0, 7.2, 8.0, 8.6], "rev-vdW-DF2": [5.8, 7.8, 8.4], "optB88-vdW": [5.1, 6.4, 7.4, 8.0]}}, "log10_reverse_rate_constant_per_second": {"r²SCAN+rVV10": [0.3, 2.7, 4.4, 5.6], "rev-vdW-DF2": [3.2, 4.8, 5.9], "optB88-vdW": [0.7, 3.1, 4.7, 5.8]}, "desorption_of_its_by_product": {"log10_prefactor_per_second_at_250_C": 16.9, "arrhenius_activation_energy_eV_at_250_C": {"r²SCAN+rVV10": 1.17, "rev-vdW-DF2": 1.03, "optB88-vdW": 1.06}, "log10_rate_constant_per_second": {"r²SCAN+rVV10": [2.9, 5.6, 7.4, 8.7], "rev-vdW-DF2": [4.6, 8.5, 9.7], "optB88-vdW": [4.3, 6.7, 8.3, 9.5]}}, "log10_chance_that_a_colliding_molecule_reacts_before_it_leaves": {"rev-vdW-DF2": [-8.6, -7.5, -6.7], "optB88-vdW": [-9.3, -8.0, -7.2, -6.6]}, "log10_rate_per_site_per_second_if_it_were_the_only_reaction": {"rev-vdW-DF2": [-3.4, -2.3, -1.6, -1.1], "optB88-vdW": [-4.0, -2.8, -2.0, -1.4]}}, {"equation": "H₂ → H* + H*", "note": "By r²SCAN+rVV10 at 150 °C its product mostly falls back, so its rate rests on the assumed further step, and would be higher if that is quicker.", "vibrations": "calculated and estimated", "over_its_transition_state_from_the_bound_molecule": {"log10_prefactor_per_second_at_250_C": 12.2, "log10_rate_constant_per_second": {"r²SCAN+rVV10": [12.8, 12.7, 12.6, 12.6], "rev-vdW-DF2": ["at once", 13.0, 12.8, 12.7], "optB88-vdW": [12.9, 12.7, 12.7, 12.6], "spread": [null, 0.3, 0.2]}}, "log10_rate_per_site_per_second_if_it_were_the_only_reaction": {"r²SCAN+rVV10": [-3.3, -5.0, -6.1, -6.9], "rev-vdW-DF2": [-5.8, -7.8, -8.4], "optB88-vdW": [-6.1, -7.2, -8.0, -8.6]}}]}, "notes_on_the_results": {"doubts": ["This is one patch of 1.6 nm², whose sites differ from each other and from other patches', and it has many forms of much the same energy. Its thickness and oxygen content were set, and not calculated. In r²SCAN+rVV10 some of its Ru have weak moments, which weren't checked against a measurement."]}, "run_times": ["placing of the adsorbate's starts, by geometry alone: 3 s on 4 vCPUs (Intel Xeon).", "relaxations with a learned potential, and not DFT, 2 runs (134 atoms): 2 to 23 s each on one shared H100.", "anneals by molecular dynamics, and relaxations with a learned potential, and not DFT, 3 runs (131 to 134 atoms): 17 to 51 s each on one shared H100.", "search for poses with the learned potential PET-MAD-S 1.6.0 and D3 (134 atoms): 990 s on 16 vCPUs (AMD EPYC).", "r²SCAN+rVV10 relaxation, with the learned potential PET-MAD choosing the steps, 8 runs (132 to 134 atoms): 824 to 1,566 s each on 16 vCPUs (AMD EPYC).", "r²SCAN+rVV10 single point, with a search for lower electronic states, 12 runs (131 to 134 atoms): 878 to 1,667 s each on 16 vCPUs (AMD EPYC).", "r²SCAN+rVV10 relaxation of a molecule in the DFT code, with the learned potential PET-MAD choosing the steps, 2 runs (2 to 3 atoms): 13 to 28 s each on 8 vCPUs (AMD EPYC).", "r²SCAN+rVV10 single point of a molecule in the DFT code, with a search for lower electronic states, 2 runs (2 to 3 atoms): 18 to 21 s each on 8 vCPUs (AMD EPYC).", "search for the step's paths with the learned potential PET-MAD and D3(BJ), 2 runs (134 atoms): 1,813 to 3,438 s each on 16 vCPUs (AMD EPYC).", "r²SCAN+rVV10 search for saddles and their ends in the DFT code, with the learned potential PET-MAD choosing the steps, 4 runs (134 atoms): 263 to 547 s each on one H200.", "r²SCAN+rVV10 relaxation, with the learned potential PET-MAD choosing the steps (132 atoms): 95 s on one H100.", "rev-vdW-DF2 single point of a molecule in the DFT code, with a search for lower electronic states, 2 runs (2 to 3 atoms): 10 to 11 s each on 8 vCPUs (AMD EPYC).", "optB88-vdW single point of a molecule in the DFT code, with a search for lower electronic states, 2 runs (2 to 3 atoms): 10 to 19 s each on 8 vCPUs (AMD EPYC).", "RPBE single point of a molecule in the DFT code, with a search for lower electronic states, 2 runs (2 to 3 atoms): 6 to 12 s each on 8 vCPUs (AMD EPYC).", "rev-vdW-DF2 single point, with a search for lower electronic states, 2 runs (132 to 134 atoms): 637 to 678 s each on 16 vCPUs (AMD EPYC, Intel Xeon).", "optB88-vdW single point, with a search for lower electronic states, 2 runs (132 to 134 atoms): 768 to 770 s each on 16 vCPUs (AMD EPYC, Intel Xeon).", "RPBE single point, with a search for lower electronic states, 2 runs (132 to 134 atoms): 736 to 1,001 s each on 16 vCPUs (AMD EPYC).", "rev-vdW-DF2 single points on 3 structures in the DFT code, with a search for lower electronic states (134 atoms): 2,032 s on 16 vCPUs (AMD EPYC).", "optB88-vdW single points on 3 structures in the DFT code, with a search for lower electronic states (134 atoms): 2,300 s on 16 vCPUs (AMD EPYC).", "RPBE single points on 3 structures in the DFT code, with a search for lower electronic states (134 atoms): 2,472 s on 16 vCPUs (AMD EPYC).", "r²SCAN+rVV10 search for saddles and their ends in the DFT code, with the learned potential PET-MAD choosing the steps (134 atoms): 467 s on one H100.", "r²SCAN+rVV10 relaxation, with the learned potential PET-MAD choosing the steps, 2 runs (131 to 132 atoms): 65 to 79 s each on one H200.", "rev-vdW-DF2 single points on 4 structures in the DFT code, with a search for lower electronic states (134 atoms): 2,769 s on 16 vCPUs (Intel Xeon).", "optB88-vdW single points on 4 structures in the DFT code, with a search for lower electronic states (134 atoms): 4,462 s on 16 vCPUs (Intel Xeon).", "RPBE single points on 4 structures in the DFT code, with a search for lower electronic states (134 atoms): 2,887 s on 16 vCPUs (Intel Xeon).", "r²SCAN+rVV10 force constants by finite differences in the DFT code, 8 runs (131 to 134 atoms): 1,179 to 5,347 s each on 16 vCPUs (AMD EPYC).", "r²SCAN+rVV10 force constants by finite differences in the DFT code, 2 runs (2 to 3 atoms): 25 to 82 s each on 8 vCPUs (AMD EPYC)."]}